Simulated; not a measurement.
{"formula": "RbTlHgCl6", "space_group": "P312", "property": "relaxed structure and formation energy", "method": {"name": "r²SCAN+rVV10", "program": "our DFT code"}, "notes": ["A learned potential took the relaxation's first steps, and DFT finished it. No distortion of lower symmetry was looked for, except any that an order of spins or orbitals brings, so the crystal may be unstable against one.", "The values with spin–orbit coupling rest on a further run, with no atom moved. All the others leave it out. In our tests on six compounds, our DFT code and VASP differed by 0.01 eV per atom on average in the coupling's effect on the formation energy.", "The hull is built from a list of measured and predicted phases of these elements, in the same method. Most of those were relaxed by a learned potential and then loosely by DFT, which in a few left the potential's cell as it was.", "Without spin–orbit coupling, which lowers free atoms of Tl, Pb, Bi and Po, the cohesive energy is too high.", "The formation energy is relative to bcc Rb, hcp Tl, solid Hg and Cl₂ molecules.", "Our list of phases has no other structure of this formula, so none was compared.", "The gap of a halide in r²SCAN+rVV10 is typically 25 to 35% too narrow, by our tests."], "structure": {"cell": {"a": 6.834, "c": 7.016}, "sites": [["Rb", "1a", 0, 0, 0], ["Tl", "1d", "1/3", "2/3", 0.5], ["Hg", "1f", "2/3", "1/3", 0.5], ["Cl", "6l", 0.0076, 0.3773, 0.2826]], "relaxed_in": "r²SCAN+rVV10", "before_relaxation": {"source": "a calculated one from the Alexandria database", "space_group": "P312", "cell": {"a": 6.978, "c": 7.261}, "sites": [["Rb", "1a", 0, 0, 0], ["Tl", "1d", "1/3", "2/3", 0.5], ["Hg", "1f", "2/3", "1/3", 0.5], ["Cl", "6l", 0.0082, 0.3798, 0.2879]]}}, "values": {"formation_energy_eV_per_atom": -1.215, "energy_above_hull_meV_per_atom": 31, "cohesive_energy_eV_per_atom": 2.53, "band_gap_eV": 2.46, "gap_is_direct": false, "least_direct_gap_eV": 2.5, "density_g_per_cm3": 4.12, "volume_Å3_per_atom": 31.53, "magnetic_order": "none", "formation_energy_with_spin_orbit_eV_per_atom": -1.201, "band_gap_with_spin_orbit_eV": 2.43, "least_direct_gap_with_spin_orbit_eV": 2.48, "dimensions_of_bonding": 3, "is_polar": false, "nearest_neighbours_Å": {"Tl–Cl": 2.61, "Hg–Cl": 2.67, "Rb–Cl": 3.23}, "neighbours": {"Rb": "6 Cl at 3.23 Å [RbCl₆ octahedron, angles 86 to 95°]", "Tl": "6 Cl at 2.61 Å [TlCl₆ octahedron, angles 85 to 98°]", "Hg": "6 Cl at 2.67 Å [HgCl₆ octahedron, angles 82 to 98°]", "Cl": "1 Tl at 2.61 Å, 1 Hg at 2.67 Å (Tl–Cl–Hg 97°) and 1 Rb at 3.23 Å"}, "shortest_distances_of_other_pairs_Å": {"Tl–Hg": 3.95}, "lowest_mixture_of_other_formulas": [{"formula": "Rb3Tl2Cl9", "space_group": "R-3c", "share_of_atoms": 0.415, "formation_energy_eV_per_atom": -1.59, "structure_is_by_analogy": true}, {"formula": "RbHg5Cl11", "space_group": "C2/m", "share_of_atoms": 0.378, "formation_energy_eV_per_atom": -1.037, "structure_is_from": "the Materials Project"}, {"formula": "TlCl3", "space_group": "C2/m", "share_of_atoms": 0.207, "formation_energy_eV_per_atom": -0.939, "structure_is_from": "the Materials Project"}], "energy_above_that_mixture_meV_per_atom": 31}, "notes_on_the_results": {"notes": ["Through its 6 Cl, Tl shares edges with 3 Hg. Through its 6 Cl, Hg shares edges with 3 Tl. That count leaves out Rb.", "No moments survive from a start with parallel spins.", "The band gap is indirect, from a point near k = (0.67, −0.33, 0.11) to Γ. The least direct gap lies at Γ. Here k is in the reciprocal axes of the conventional cell."], "on_the_method": {"known_error": "On compounds with a large volume per atom in our tests, it missed measured formation enthalpies by 0.06 eV per atom and volumes by 1.7% on average. Its competing phases and elements may have used any of our builds. Put on one zero, their energies agreed within 0.13 meV per atom in nine of ten, but about one magnetic run in fifty ended in another state."}}, "run_times": {"relaxation_and_ground_state": ["The learned potential PET-MAD, first guess at the structure, which DFT may not use (9 atoms): 15 s on 4 vCPUs (AMD EPYC).", "Our DFT code, r²SCAN+rVV10 single point, 3 runs (9 atoms): from 8 s (3×3×3 k-mesh) to 20 s (48 k-points, spin-polarised) on 4 vCPUs (Intel Xeon), summing to 40 s.", "Our DFT code, r²SCAN+rVV10 relaxation (9 atoms, 48 k-points, 8 steps): 20 s on 4 vCPUs (Intel Xeon).", "Our DFT code, r²SCAN+rVV10 single point with band energies, 2 runs (9 atoms, 4×4×4 k-mesh): 12 s (bands at 15 k-points) and 15 s (bands at 35 k-points) on 4 vCPUs (Intel Xeon).", "Our DFT code, r²SCAN+rVV10+SOC single point with band energies (9 atoms, 3×3×3 k-mesh, bands at 11 k-points): 8 s on 16 vCPUs (Intel Xeon).", "Together these used 8.9 vCPU-minutes."]}}